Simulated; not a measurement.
{"formula": "AuRhF6", "space_group": "C2/m", "property": "band gap under pressure", "method": {"name": "r²SCAN+rVV10, from cells of slightly less and more volume with the shape and atoms relaxed, at 0 K", "program": "dft", "known_error": "In our tests of r²SCAN on nine mostly stiff crystals without moments, the gap's dE/d ln V was on average 1.0 eV from the measured one and its dE/dP 7 meV per GPa, though a soft crystal's error per GPa can be many times that."}, "notes": ["Its molecules, chains or layers are only weakly bound to one another, so the modulus, and any slope per GPa, is rough.", "The slopes leave out spin–orbit coupling, which can change them."], "caution": "Some of these results are doubtful; see the notes after them.", "structure": {"cell": {"a": 5.124, "b": 7.835, "c": 5.096, "beta": 95.86}, "sites": [["Au", "2a", 0, 0, 0], ["Rh", "2d", 0, 0.5, 0.5], ["F", "4i", 0.178, 0, 0.6744], ["F", "8j", 0.1743, 0.3416, 0.7465]], "relaxed_in": "r²SCAN+rVV10", "starting_structure": "a calculated one from the Alexandria database"}, "values": {"gap_slope_with_pressure_meV_per_GPa": 7.4, "gap_slope_with_log_volume_eV": -0.33, "least_direct_gap_slope_with_log_volume_eV": -0.68, "hydrostatic_bulk_modulus_GPa": 45.1}, "ground_state": {"method": "r²SCAN+rVV10", "program": "dft", "energy_above_hull_meV_per_atom": 102, "band_gap_eV": 0.18, "band_gap_with_spin_orbit_eV": 0.18, "magnetic_order": "none"}, "notes_on_the_results": {"notes": ["With 1% less and more volume (steps of 0.01 in ln V), and the shape and atoms relaxed, the pressure changes by +0.47 and −0.43 GPa, which is a bulk modulus of 45.1 GPa. Each 1% of volume changes a by 0.07%, b by 0.72% and c by 0.22%, and the angles too.", "The r²SCAN+rVV10 gap changes by +3 meV when squeezed and by −3 meV when stretched, so dE/d ln V is −0.33 eV and dE/dP is 7.4 meV per GPa.", "The least direct gap changes by +7 meV when squeezed and by −7 meV when stretched, so its dE/d ln V is −0.68 eV and its dE/dP is 15.0 meV per GPa.", "A small strain leads to a lower energy, so the structure may be unstable, and these results are for it with its symmetry kept.", "A slope of under 1 eV in the volume is within the method's error, so even its sign is unsure.", "The remaining notes are on the crystal's structure and ground state.", "In r²SCAN+rVV10, a gap as narrow as this crystal's is often half the real one, or less."]}, "run_times": {"this_property": ["r²SCAN+rVV10 relaxation in a fixed cell, 7 runs (8 atoms, 384 k-points): from 4 s (1 step) to 25 s (4 steps) on 16 vCPUs, summing to 86 s.", "r²SCAN+rVV10 single point with band energies, 3 runs (8 atoms, 216 k-points, bands at 324 k-points): 12 to 17 s each on 16 vCPUs (Intel Xeon), summing to 44 s.", "Together these used 35 vCPU-minutes."]}}